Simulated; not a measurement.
{"formula": "Pt3Se4", "space_group": "R-3m", "property": "relaxed structure and formation energy", "method": {"name": "r²SCAN+rVV10", "program": "our DFT code", "known_error": "On layered crystals in our tests, it missed measured formation enthalpies by 0.08 eV per atom and volumes by 1.9% on average. Its competing phases and elements may have used any of our builds. Put on one zero, their energies agreed within 0.13 meV per atom in nine of ten, but about one magnetic run in fifty ended in another state."}, "notes": ["A learned potential took the relaxation's first steps, and DFT finished it. No distortion of lower symmetry was looked for, except any that an order of spins or orbitals brings, so the crystal may be unstable against one.", "The values with spin–orbit coupling rest on a further run, with no atom moved. All the others leave it out. In our tests on six compounds, our DFT code and VASP differed by 0.01 eV per atom on average in the coupling's effect on the formation energy.", "The hull is built from a list of measured and predicted phases of these elements, in the same method. Most of those were relaxed by a learned potential and then loosely by DFT, which in a few left the potential's cell as it was.", "In our tests the cohesive energies of 22 transition metals missed by 0.4 eV per atom on average, and a compound carries its elements' errors in proportion.", "The states at the Fermi level are averaged over about 0.1 eV.", "A label such as Pt1 counts that element's sites, in the structure's order.", "The formation energy is relative to fcc Pt and trigonal Se."], "structure": {"cell": {"a": 3.741, "c": 34.63}, "sites": [["Pt", "3a", 0, 0, 0], ["Pt", "6c", 0, 0, 0.1436], ["Se", "6c", 0, 0, 0.296], ["Se", "6c", 0, 0, 0.4443]], "relaxed_in": "r²SCAN+rVV10", "before_relaxation": {"source": "a calculated one from the Alexandria database", "space_group": "R-3m", "cell": {"a": 3.789, "c": 35.554}, "sites": [["Pt", "3a", 0, 0, 0], ["Pt", "6c", 0, 0, 0.1439], ["Se", "6c", 0, 0, 0.297], ["Se", "6c", 0, 0, 0.4453]]}}, "values": {"formation_energy_eV_per_atom": -0.385, "energy_above_hull_meV_per_atom": 24, "cohesive_energy_eV_per_atom": 4.55, "band_gap_eV": 0.0, "states_at_fermi_level_per_eV_per_atom": 0.31, "unenhanced_sommerfeld_coefficient_mJ_per_K2_per_mol_of_atoms": 0.73, "density_g_per_cm3": 10.7, "volume_Å3_per_atom": 19.99, "magnetic_order": "none", "formation_energy_with_spin_orbit_eV_per_atom": -0.372, "band_gap_with_spin_orbit_eV": 0.0, "states_at_fermi_level_with_spin_orbit_per_eV_per_atom": 0.31, "dimensions_of_bonding": 2, "is_polar": false, "nearest_neighbours_Å": {"Pt–Se": 2.44}, "neighbours": {"Pt1": "6 Se at 2.52 Å [PtSe₆ octahedron, angles 84 to 96°]", "Pt2": "3 Se at 2.44 Å and 3 Pt at 2.69 Å", "Se1": "3 Pt at 2.52 Å", "Se2": "3 Pt at 2.44 Å"}, "lowest_mixture_of_other_formulas": [{"formula": "PtSe2", "space_group": "P-3m1", "share_of_atoms": 0.571, "formation_energy_eV_per_atom": -0.443, "structure_is_from": "the Materials Project"}, {"formula": "Pt5Se4", "space_group": "P2_1/c", "share_of_atoms": 0.429, "formation_energy_eV_per_atom": -0.362, "structure_is_from": "the Materials Project"}], "energy_above_that_mixture_meV_per_atom": 24}, "notes_on_the_results": {"notes": ["Through its 6 Se, Pt1 shares edges with 6 Pt. Through its 3 Se, Pt2 shares corners with 6 Pt (Pt–Se–Pt 100°).", "The strongest bonds, judged by their lengths, form layers, and the shortest contact between those is Se–Se at 3.34 Å.", "Learned potentials relaxed some other structures of this formula and put them higher, and DFT didn't calculate them. The nearest is in space group Fd-3m, and is estimated to lie about 65 meV per atom higher.", "The relaxed crystal is itself among the listed phases, one built by analogy with a form of Pt₃Te₄.", "No lower state came from starting with parallel spins."]}, "run_times": {"relaxation_and_ground_state": ["The learned potential PET-MAD, first guess at the structure, which DFT may not use (7 atoms): 12 s on 4 vCPUs (Intel Xeon).", "Our DFT code, r²SCAN+rVV10 single point, 4 runs (7 atoms): from 7 s (256 k-points, light settings) to 11 s (256 k-points, spin-polarised, light settings) on 4 vCPUs (AMD EPYC), summing to 37 s.", "Our DFT code, r²SCAN+rVV10 relaxation, 2 runs (7 atoms): 9 s (338 k-points, 7 steps) and 12 s (784 k-points, 5 steps) on 16 vCPUs (AMD EPYC).", "Our DFT code, r²SCAN+rVV10 single point with band energies (7 atoms, 432 k-points, bands at 160 k-points): 8 s on 16 vCPUs (AMD EPYC).", "Our DFT code, r²SCAN+rVV10 single point with density of states (7 atoms, 128 k-points, 1,024-point k-mesh for the density of states): 13 s on 4 vCPUs (AMD EPYC).", "Our DFT code, r²SCAN+rVV10+SOC single point with density of states (7 atoms, 128 k-points, 1,024-point k-mesh for the density of states): 16 s on 16 vCPUs (AMD EPYC).", "Together these used 16 vCPU-minutes."]}}